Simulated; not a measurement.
{"formula": "Ca2CuAu7", "space_group": "P-4m2", "property": "relaxed structure and formation energy", "method": {"name": "r²SCAN", "program": "dft", "known_error": "On alloys and other crystals with few anions or none in our tests, it missed measured formation enthalpies by 0.05 eV per atom and volumes by 1.5% on average. Its competing phases and elements may have used any of our builds. Put on one zero, their energies agreed within 0.13 meV per atom in nine of ten, but about one magnetic run in fifty ended in another state."}, "notes": ["A learned potential took the relaxation's first steps, and DFT finished it. No distortion of lower symmetry was looked for, except any that an order of spins or orbitals brings, so the crystal may be unstable against one.", "The values with spin–orbit coupling rest on a further run, with no atom moved. All the others leave it out.", "The hull is built from a list of measured and predicted phases of these elements, in the same method. Most of those were relaxed by a learned potential and then loosely by DFT, which in a few left the potential's cell as it was.", "In our tests the cohesive energies of 22 transition metals missed by 0.4 eV per atom on average, and a compound carries its elements' errors in proportion.", "The states at the Fermi level are averaged over about 0.1 eV.", "A label such as Au1 counts that element's sites, in the structure's order.", "The formation energy is relative to fcc Ca, fcc Cu and fcc Au.", "Our list of phases has no other structure of this formula, so none was compared."], "values": {"formation_energy_eV_per_atom": -0.435, "energy_above_hull_meV_per_atom": 79, "cohesive_energy_eV_per_atom": 3.64, "band_gap_eV": 0.0, "states_at_fermi_level_per_eV_per_atom": 0.42, "unenhanced_sommerfeld_coefficient_mJ_per_K2_per_mol_of_atoms": 1.0, "density_g_per_cm3": 12.32, "volume_Å3_per_atom": 20.52, "magnetic_order": "none", "formation_energy_with_spin_orbit_eV_per_atom": -0.44, "band_gap_with_spin_orbit_eV": 0.0, "states_at_fermi_level_with_spin_orbit_per_eV_per_atom": 0.44, "dimensions_of_bonding": 3, "is_polar": false, "nearest_neighbours_Å": {"Au–Au": 2.68, "Cu–Au": 2.74, "Ca–Au": 3.08}, "neighbours": {"Ca": "8 Au (4 at 3.08 and 4 at 3.09 Å) [distorted cube]", "Cu": "8 Au (4 at 2.74 and 4 at 2.78 Å)", "Au1": "4 Au at 2.74 Å and 4 Cu at 2.78 Å", "Au2 and Au3": "8 Au at 2.78 to 2.84 Å", "Au4": "5 Au (1 at 2.68 and 4 at 2.84 Å) and 4 Ca at 3.08 Å", "Au5": "3 Au (1 at 2.68 and 2 at 2.74 Å), 2 Cu at 2.74 Å and 4 Ca at 3.09 Å"}, "shortest_distances_of_other_pairs_Å": {"Ca–Cu": 3.8, "Ca–Ca": 3.93, "Cu–Cu": 3.93}, "lowest_mixture_of_other_formulas": [{"formula": "Ca2Au7", "space_group": "Cmcm", "share_of_atoms": 0.9, "formation_energy_eV_per_atom": -0.571, "structure_is_by_analogy": true}, {"formula": "Cu", "share_of_atoms": 0.1}], "energy_above_that_mixture_meV_per_atom": 79}, "structure": {"cell": {"a": 3.932, "c": 13.272}, "sites": [["Ca", "2g", 0, 0.5, 0.2452], ["Cu", "1a", 0, 0, 0], ["Au", "1b", 0.5, 0.5, 0], ["Au", "1c", 0.5, 0.5, 0.5], ["Au", "1d", 0, 0, 0.5], ["Au", "2g", 0, 0.5, 0.6546], ["Au", "2g", 0, 0.5, 0.8567]], "relaxed_in": "r²SCAN", "before_relaxation": {"source": "a calculated one from the Alexandria database", "space_group": "P-4m2", "cell": {"a": 3.998, "c": 13.34}, "sites": [["Ca", "2g", 0, 0.5, 0.245], ["Cu", "1a", 0, 0, 0], ["Au", "1b", 0.5, 0.5, 0], ["Au", "1c", 0.5, 0.5, 0.5], ["Au", "1d", 0, 0, 0.5], ["Au", "2g", 0, 0.5, 0.6544], ["Au", "2g", 0, 0.5, 0.8566]]}}, "notes_on_the_results": {"notes": ["No lower state came from starting with parallel spins."]}, "run_times": {"relaxation_and_ground_state": ["The learned potential PET-MAD, first guess at the structure, which DFT may not use (10 atoms): 18 s on 4 vCPUs (AMD EPYC).", "r²SCAN single point, 5 runs (10 atoms): from 19 s (243 k-points, light settings) to 43 s (243 k-points, spin-polarised, light settings) on 4 vCPUs (Intel Xeon), summing to 2.8 min.", "r²SCAN relaxation (10 atoms, 196 k-points, 5 steps): 19 s on 16 vCPUs (Intel Xeon).", "r²SCAN single point with band energies (10 atoms, 196 k-points, bands at 130 k-points): 19 s on 16 vCPUs (Intel Xeon).", "r²SCAN single point with density of states (10 atoms, 128 k-points, 1,024-point k-mesh for the density of states): 61 s on 4 vCPUs (Intel Xeon).", "r²SCAN+SOC single point with density of states (10 atoms, 128 k-points, 1,024-point k-mesh for the density of states): 38 s on 16 vCPUs (AMD EPYC).", "Together these used 37 vCPU-minutes."]}}